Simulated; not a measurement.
{"formula": "C6H8O4Zn", "space_group": "P-1", "property": "Seebeck coefficient against doping and temperature", "of": {"carriers": "holes"}, "method": {"name": "Boltzmann equation at a constant relaxation time, on r²SCAN's bands with spin–orbit coupling and without rVV10", "program": "The DFT code and BoltzTraP2 26.3.1", "known_error": "In our only tests with gaps over 1 eV in r²SCAN, on three oxides and TiCoSb, whose gaps reach 2.2 eV, it fell short of all 14 measured coefficients, typically by a third. Our checks add no k-points between the lines that a note describes, so a value can occasionally be off by several times what they show, above all where many bands cross near an edge, as in a supercell."}, "notes": ["Each mass is that of one parabolic band with as many holes and the same conductivity or Seebeck coefficient.", "The values without an axis are for grains of all orientations side by side. In so low a symmetry the axes are the conductivity's principal ones, which are found anew at each doping and temperature.", "While one sign of carrier conducts, the coefficient depends on how the relaxation time changes with energy, and not on its length. The second set of values has scattering in proportion to the density of states, which in doped crystals missed measurements by more, nearly always falling short, and sometimes had the wrong sign.", "Doping only moves the Fermi level in the static crystal's bands, which is crude at 10²¹ per cm³. Phonon drag and polarons are left out, and whether the crystal can be so doped or so heated isn't calculated.", "The remaining notes are on the crystal's structure and ground state.", "Another structure of this formula may hold other molecules, as an isomer does, and then isn't a form of the same compound.", "The gap in r²SCAN+rVV10 is typically 20 to 30% too narrow, by our tests."], "caution": "Some of these results are doubtful; see the notes after them.", "structure": {"cell": {"a": 4.813, "b": 6.594, "c": 11.42, "alpha": 106.17, "beta": 94.13, "gamma": 94.55}, "sites": [["Zn", "2i", 0.2445, 0.2034, 0.0883], ["H", "2i", 0.0859, 0.8032, 0.3346], ["H", "2i", 0.0866, 0.8377, 0.6154], ["H", "2i", 0.1971, 0.4491, 0.5663], ["H", "2i", 0.2551, 1.0009, 0.5372], ["H", "2i", 0.4333, 0.9569, 0.6683], ["H", "2i", 0.4989, 0.3118, 0.5633], ["H", "2i", 0.5087, 0.3539, 0.7851], ["H", "2i", 0.5209, 0.5831, 0.6439], ["C", "2i", 0.0496, 0.1223, 0.827], ["C", "2i", 0.1137, 0.174, 0.7097], ["C", "2i", 0.1933, 0.5639, 0.8187], ["C", "2i", 0.2304, 0.9803, 0.6275], ["C", "2i", 0.3149, 0.3761, 0.7367], ["C", "2i", 0.3867, 0.4334, 0.6206], ["O", "2i", 0.0694, 0.4508, 0.1783], ["O", "2i", 0.1678, 0.0022, 0.1788], ["O", "2i", 0.2219, 0.2008, 0.9199], ["O", "2i", 0.3469, 0.7313, 0.8766]], "relaxed_in": "r²SCAN+rVV10", "starting_structure": "a measured one from the Crystallography Open Database"}, "values": {"net_doping_per_cm3": [1e+18, 1e+19, 1e+20, 1e+21], "seebeck_coefficient_microvolt_per_K": {"300 K": [670, 472, 276, 100], "600 K": [748, 550, 352, 160], "900 K": [792, 594, 396, 201]}, "seebeck_coefficient_with_scattering_by_density_of_states_microvolt_per_K": {"300 K": [618, 420, 225, 52], "600 K": [706, 508, 311, 122], "900 K": [758, 559, 362, 168]}, "seebeck_coefficient_by_axis_microvolt_per_K": {"best conducting": {"300 K": [671, 473, 278, 102], "600 K": [738, 540, 342, 143], "900 K": [772, 574, 375, 176]}, "second": {"300 K": [679, 481, 285, 107], "600 K": [776, 578, 381, 197], "900 K": [830, 632, 434, 240]}, "third": {"300 K": [649, 451, 253, 71], "600 K": [732, 533, 335, 145], "900 K": [785, 587, 389, 197]}}, "conductivity_over_relaxation_time_1e18_per_ohm_m_s": {"300 K": [0.0048, 0.048, 0.46, 3.3], "600 K": [0.0027, 0.027, 0.27, 2.2], "900 K": [0.0018, 0.018, 0.18, 1.6]}, "conductivity_over_relaxation_time_by_axis_1e18_per_ohm_m_s": {"best conducting": {"300 K": [0.0089, 0.089, 0.86, 6.4], "600 K": [0.005, 0.05, 0.49, 4.0], "900 K": [0.0031, 0.031, 0.31, 2.6]}, "second": {"300 K": [0.0035, 0.035, 0.34, 2.5], "600 K": [0.0023, 0.023, 0.22, 2.0], "900 K": [0.0018, 0.018, 0.18, 1.7]}, "third": {"300 K": [0.002, 0.02, 0.19, 1.1], "600 K": [0.00099, 0.0098, 0.095, 0.72], "900 K": [0.00063, 0.0063, 0.061, 0.52]}}, "fermi_level_below_the_valence_band_top_eV": {"300 K": [-0.15, -0.09, -0.02, 0.06], "600 K": [-0.36, -0.24, -0.12, 0.02], "900 K": [-0.59, -0.41, -0.23, -0.04]}, "conductivity_mass_in_electron_masses": {"300 K": [5.8, 5.9, 6.1, 8.4], "600 K": [10, 10, 10, 13], "900 K": [15, 15, 15, 18]}, "seebeck_mass_in_electron_masses": {"300 K": [3.9, 3.9, 3.9, 3.6], "600 K": [3.6, 3.6, 3.6, 3.3], "900 K": [3.4, 3.4, 3.4, 3.2]}, "highest_power_factor_over_relaxation_time_1e10_W_per_m_K2_s": {"300 K": 4.5, "600 K": 5.9, "900 K": 6.5}, "doping_at_that_power_factor_per_cm3": {"300 K": 3e+20, "600 K": 7e+20, "900 K": 1e+21}, "seebeck_coefficient_at_that_power_factor_microvolt_per_K": {"300 K": 177, "600 K": 190, "900 K": 201}, "gap_of_these_bands_eV": 5.62}, "ground_state": {"method": "r²SCAN+rVV10", "program": "dft", "energy_above_hull_meV_per_atom": 102, "magnetic_order": "none"}, "notes_on_the_results": {"notes": ["The holes are so heavy that they may hop rather than move in bands, which the calculation assumes.", "The bands have a gap of 5.62 eV, against a gap of 5.62 eV without spin–orbit coupling.", "Within 0.3 eV of their top, the valence bands have maxima at Γ (one valley), at the zone-boundary point k = (0.5, −0.5, 0.5) (one valley, 0.15 eV lower) and at the zone-boundary point k = (0.5, −0.5, 0.5) (one valley, 0.24 eV lower). Here k is in the reciprocal axes of the conventional cell. Valleys with a barrier of under 15 meV between them count as one. Where two bands cross, the interpolation can make the crossing look like a valley.", "The sums count the calculated bands' states within 1.2 eV of the band edges, with BoltzTraP2's limit on the Fermi function's argument (fd._FD_XMAX) set to 60. For the second set, our script finds the mean squared velocity at each energy in bins of 0.005 meV, on up to eight randomly shifted k-meshes.", "BoltzTraP2 interpolated the bands from 626 k-points that symmetry leaves distinct, and misses further points near the edges by about 1 meV. The crystal's lattice planes lie up to 10.9 Å apart, so each k-point near a band edge was put on a line of 12 across the zone, at right angles to those planes. As a check, the sums were repeated with lines of half as many, and with a Fourier series that is smoother from one line to the next, each time with other random shifts. That changes the given tables of Seebeck coefficients and conductivities by 2% or less, with a coefficient's size taken as at least 86 μV/K and at most 500.", "The highest power factor is sought among the dopings of 10¹⁷ to 10²¹ per cm³ that give the coefficient the carriers' own sign, and leave the Fermi level within 0.5 eV of the gap. At 900 K it is still rising at one of those limits.", "The remaining notes are on the crystal's structure and ground state.", "Another structure of this formula, a measured one (COD 4106603) in space group P2/c, lies 7 meV per atom below the crystal."]}, "run_times": {"this_property": ["r²SCAN single point, 2 runs (38 atoms): 6 s (30 k-points) and 16 s (120 k-points) on 16 vCPUs (AMD EPYC).", "r²SCAN single point with band energies, 2 runs (38 atoms, 30 k-points): 7 s (bands at 7 k-points) and 18 s (bands at 139 k-points) on 16 vCPUs (AMD EPYC).", "r²SCAN+SOC single point with band energies, 2 runs (38 atoms, 30 k-points): 34 s (bands at 61 k-points) and 50 s (bands at 107 k-points) on 16 vCPUs (AMD EPYC).", "r²SCAN+SOC single point with band energies, 2 runs (38 atoms, 30 k-points, bands at 242 k-points): 4.0 to 5.2 min each on 16 vCPUs (Intel Xeon).", "BoltzTraP2, band interpolation and Boltzmann transport, 3 runs (38 atoms, 16 bands): from 18 s (314 irreducible k-points) to 27 s (626 irreducible k-points) on 4 vCPUs (AMD EPYC), summing to 68 s.", "BoltzTraP2, band interpolation and search for valleys (38 atoms, 16 bands, 148 irreducible k-points): 2 s on 4 vCPUs (Intel Xeon).", "Together these used 3.1 vCPU-hours."]}}